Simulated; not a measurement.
{"formula": "FeNbTe3", "space_group": "P2_1/m", "property": "band gap", "method": {"name": "HSE06, without phonons or spin–orbit coupling", "program": "dft", "known_error": "In our tests on 44 magnetic insulators of 3d metals, HSE06 missed the measured gap, mostly an edge of absorption, by 0.7 eV on average, and was usually too wide."}, "notes": ["HSE06's band edges were sought on its k-mesh, at points where the ground state's bands lie at or near their edges, and where its own levels pointed to a narrower gap. So a place that symmetry doesn't fix is usually taken from those bands, and is only rough.", "HSE06 can open a false gap in a magnetic chalcogenide, pnictide or intermetallic compound of V, Cr, Fe, Co or Ni that is really a metal, or make a real gap far too wide: in one of our tests three times the measured one.", "Spin–orbit coupling, which is left out, may change this gap.", "Coordinates of k are in the reciprocal axes of the conventional cell.", "The remaining notes are on the crystal's structure and ground state.", "r²SCAN's large moments can open a gap in a chalcogenide or pnictide of Fe, Co or Ni that is really a metal, as FeSe is, though a real gap may also be over twice as wide.", "r²SCAN+rVV10 can choose the wrong magnetic order, or give one to a crystal that really has none."], "values": {"band_gap_eV": 0.32, "gap_type": "indirect", "valence_top_at": "near k = (0, 0.07, 0)", "conduction_bottom_at": "near k = (0.49, 0.05, 0)", "least_direct_gap_eV": 0.47, "least_direct_gap_at": "Γ", "band_gap_with_spin_orbit_eV": null}, "structure": {"cell": {"a": 7.615, "b": 3.689, "c": 10.475, "beta": 114.43}, "sites": [["Fe", "2e", 0.0354, 0.25, 0.4036], ["Nb", "2e", 0.9625, 0.25, 0.8028], ["Te", "2e", 0.2291, 0.25, 0.6777], ["Te", "2e", 0.3239, 0.25, 0.3401], ["Te", "2e", 0.7813, 0.25, 0.9977]], "relaxed_in": "r²SCAN+rVV10", "starting_structure": "a calculated one, made by putting other elements into a structure from the Materials Project or the Crystallography Open Database and relaxing it with the learned potential PET-OMat"}, "ground_state": {"method": "r²SCAN+rVV10", "program": "dft", "energy_above_hull_meV_per_atom": 6, "band_gap_eV": 0.08, "band_gap_with_spin_orbit_eV": 0.07, "magnetic_order": "antiferromagnetic"}, "notes_on_the_results": {"notes": ["HSE06 with spin–orbit coupling isn't set up here for magnets. The change that the coupling makes in r²SCAN+rVV10 would leave a gap of 0.31 eV, but what it does to this partly filled shell there needn't hold in HSE06."]}, "run_times": {"this_property": ["HSE06 single point with band energies, 2 runs (10 atoms, 30 k-points, spin-polarised): 82 s (bands at 5 k-points) and 1.9 min (bands at 13 k-points) on 16 vCPUs (AMD EPYC).", "PBEsol+U single point, 8 runs (10 atoms, 12 k-points, spin-polarised): 16 to 22 s each on 4 vCPUs (AMD EPYC), summing to 2.6 min.", "PBEsol+U search for the lowest filling of the orbitals (10 atoms, 12 k-points, spin-polarised, light settings): 46 s on 4 vCPUs (AMD EPYC).", "HSE06 single point with band energies (10 atoms, 30 k-points, bands at 13 k-points, spin-polarised): 7.7 min on 16 vCPUs (AMD EPYC).", "Together these used 3.1 vCPU-hours."]}}